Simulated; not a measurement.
{"formula": "ZnIrSbO6", "space_group": "P4_2nm", "property": "phonon spectrum", "method": {"name": "harmonic phonons by finite displacements in r²SCAN", "program": "The DFT code for the forces and phonopy 4.13 for the interpolation, with our own scripts for the force constants and sums", "known_error": "In our tests of r²SCAN on magnetic insulators, mostly with a U, the highest optical frequency at Γ, without any longitudinal shift, was typically 1% from the measured one and at worst 35% (17 crystals), and the entropy, which lacks the spins' part, up to 22% too low (4)."}, "notes": ["The force constants are from frozen waves at 6 distinct wavevectors, on a superlattice that is at least 9 Å across.", "The LO–TO splitting is from Born charges and ε∞ found by perturbation theory with PBEsol+U, on the crystal as relaxed in PBEsol+U, with a U of 2.5 eV on Ir, so the longitudinal modes and the highest frequency are less sure than the rest.", "On a superlattice under 10 Å across the displacements may be off by 5% or more, since it has few of the long waves on which they rest.", "The sums over the modes are given whether or not the crystal survives to each temperature, and leave out anharmonicity, thermal expansion and the spins' part.", "An instability between the calculated wavevectors could be missed, as could a weak one to a uniform strain.", "The Debye temperature is that of a Debye spectrum with the same mean frequency, and can lie far from the usual one, which rests on the sound waves.", "The dispersion's lines are in the reciprocal axes of the conventional cell, and run from Γ up to the wave that doubles the primitive cell. A point with * is interpolated, which is least sure for the lowest branches, and can make a real mode imaginary. At ζ = 0 the longitudinal modes have their shift for that direction. On a superlattice under 10 Å across, a low mode with * can be off by half or more, as one was in our test of HfVGe.", "The values leave out spin–orbit coupling.", "The remaining notes are on the crystal's structure and ground state.", "The magnetic orders were compared without spin–orbit coupling, which is strong on Ir, and can change which is lowest.", "r²SCAN can choose the wrong magnetic order, or give one to a crystal that really has none."], "caution": "The crystal's structure or ground state is in some doubt; see the notes after the results.", "structure": {"cell": {"a": 4.602, "c": 9.385}, "sites": [["Zn", "2a", 0, 0, 0], ["Ir", "2a", 0, 0, 0.3345], ["Sb", "2a", 0, 0, 0.6676], ["O", "4c", 0.1888, 0.1888, 0.4966], ["O", "4c", 0.195, 0.195, 0.1711], ["O", "4c", 0.2034, 0.2034, 0.8286]], "relaxed_in": "r²SCAN", "starting_structure": "a calculated one from the Alexandria database"}, "values": {"has_imaginary_modes": false, "highest_frequency_cm-1": 779, "optical_frequencies_at_gamma_cm-1": [102, 102, 111, 116, 116, 151, 177, 177, 192, 212, 212, 222, 239, 246, 246, 251, 253, 276, 276, 279, 296, 296, 305, 305, 319, 364, 381, 455, 455, 473, 500, 500, 516, 519, 519, 527, 552, 552, 573, 576, 619, 632, 635, 635, 638, 653, 653, 706, 706, 763, 774], "frequencies_at_zone_boundary_cm-1": {"Z": [60, 60, 61, 61, 124, 124, 134, 134, 146, 146, 171, 171, 198, 198, 212, 212, 248, 248, 272, 272, 289, 289, 291, 291, 299, 299, 307, 307, 375, 375, 454, 454, 496, 496, 519, 519, 520, 520, 553, 553, 574, 574, 615, 615, 634, 634, 638, 638, 654, 654, 711, 711, 772, 772], "M": [83, 83, 104, 104, 121, 121, 125, 125, 169, 169, 195, 195, 226, 226, 241, 241, 246, 246, 262, 262, 271, 271, 271, 271, 286, 286, 332, 332, 353, 353, 464, 464, 488, 488, 510, 510, 514, 514, 529, 529, 544, 544, 545, 545, 635, 635, 656, 656, 694, 694, 725, 725, 758, 758], "A": [90, 90, 97, 97, 124, 124, 153, 161, 168, 168, 191, 192, 209, 209, 220, 220, 241, 253, 259, 259, 266, 274, 281, 284, 285, 287, 332, 332, 365, 365, 461, 461, 485, 494, 506, 506, 507, 511, 528, 528, 544, 548, 548, 552, 635, 635, 656, 656, 687, 704, 724, 725, 754, 763], "X": [108, 108, 127, 127, 135, 135, 153, 153, 164, 164, 170, 170, 187, 187, 222, 222, 241, 241, 264, 264, 273, 273, 286, 286, 296, 296, 332, 332, 364, 364, 445, 445, 479, 479, 492, 492, 523, 523, 538, 538, 557, 557, 610, 610, 636, 636, 663, 663, 701, 701, 729, 729, 749, 749], "R": [109, 109, 133, 133, 138, 138, 149, 149, 164, 164, 173, 173, 196, 196, 218, 218, 231, 231, 260, 260, 273, 273, 283, 283, 299, 299, 346, 346, 353, 353, 454, 454, 466, 466, 499, 499, 523, 523, 540, 540, 550, 550, 610, 610, 641, 641, 660, 660, 704, 704, 732, 732, 744, 744]}, "dispersion_cm-1": {"(ζ, 0, 0)": {"ζ = 0": [0, 0, 0, 102, 102, 111, 115, 116, 151, 177, 190, 192, 212, 222, 223, 239, 246, 246, 251, 253, 276, 277, 279, 296, 304, 305, 319, 342, 364, 381, 455, 456, 473, 500, 500, 516, 519, 520, 527, 552, 573, 576, 591, 619, 632, 635, 638, 653, 653, 698, 706, 706, 763, 774], "ζ = 1/4*": [61, 81, 100, 115, 119, 120, 122, 142, 147, 171, 179, 187, 198, 219, 224, 228, 242, 252, 252, 256, 267, 285, 287, 293, 297, 308, 308, 349, 356, 376, 451, 456, 473, 489, 500, 502, 505, 527, 539, 540, 551, 589, 604, 614, 624, 630, 652, 666, 673, 704, 709, 719, 756, 768], "ζ = 1/2": [108, 108, 127, 127, 135, 135, 153, 153, 164, 164, 170, 170, 187, 187, 222, 222, 241, 241, 264, 264, 273, 273, 286, 286, 296, 296, 332, 332, 364, 364, 445, 445, 479, 479, 492, 492, 523, 523, 538, 538, 557, 557, 610, 610, 636, 636, 663, 663, 701, 701, 729, 729, 749, 749]}, "(ζ, ζ, 0)": {"ζ = 0": [0, 0, 0, 102, 102, 111, 115, 116, 151, 177, 190, 192, 212, 222, 223, 239, 246, 246, 251, 253, 276, 277, 279, 296, 304, 305, 319, 342, 364, 381, 455, 456, 473, 500, 500, 516, 519, 520, 527, 552, 573, 576, 591, 619, 632, 635, 638, 653, 653, 698, 706, 706, 763, 774], "ζ = 1/4*": [63, 82, 105, 120, 125, 132, 138, 157, 166, 167, 178, 184, 185, 194, 230, 241, 248, 249, 254, 257, 268, 274, 292, 292, 295, 299, 312, 347, 350, 372, 450, 461, 474, 488, 491, 505, 514, 524, 525, 545, 558, 559, 574, 621, 622, 635, 654, 663, 685, 702, 715, 733, 735, 778], "ζ = 1/2": [83, 83, 104, 104, 121, 121, 125, 125, 169, 169, 195, 195, 226, 226, 241, 241, 246, 246, 262, 262, 271, 271, 271, 271, 286, 286, 332, 332, 353, 353, 464, 464, 488, 488, 510, 510, 514, 514, 529, 529, 544, 544, 545, 545, 635, 635, 656, 656, 694, 694, 725, 725, 758, 758]}, "(0, 0, ζ)": {"ζ = 0": [0, 0, 0, 102, 102, 111, 115, 115, 151, 177, 177, 192, 212, 212, 222, 242, 246, 246, 251, 253, 276, 276, 285, 296, 296, 305, 305, 319, 364, 381, 455, 455, 500, 500, 516, 519, 519, 523, 552, 552, 569, 576, 599, 619, 635, 635, 635, 638, 653, 653, 706, 714, 768, 774], "ζ = 1/4*": [32, 32, 65, 86, 86, 121, 127, 127, 155, 174, 174, 175, 194, 212, 212, 226, 247, 247, 267, 272, 274, 274, 290, 298, 298, 306, 306, 310, 368, 380, 455, 455, 498, 498, 517, 520, 520, 522, 553, 553, 571, 576, 605, 619, 635, 635, 636, 639, 654, 654, 708, 713, 770, 774], "ζ = 1/2": [60, 60, 61, 61, 124, 124, 134, 134, 146, 146, 171, 171, 198, 198, 212, 212, 248, 248, 272, 272, 289, 289, 291, 291, 299, 299, 307, 307, 375, 375, 454, 454, 496, 496, 519, 519, 520, 520, 553, 553, 574, 574, 615, 615, 634, 634, 638, 638, 654, 654, 711, 711, 772, 772]}}, "density_of_states": {"bin_width_cm-1": 40, "percent_of_modes": [0, 1, 6, 9, 9, 6, 10, 9, 4, 2, 0, 6, 7, 8, 3, 6, 4, 5, 4, 2]}, "mean_frequency_cm-1": 385, "mean_frequency_by_element_cm-1": {"Zn": 187, "Ir": 209, "Sb": 224, "O": 474}, "debye_temperature_of_the_mean_frequency_K": 739, "widest_gap_cm-1": 64, "branch_groups": [{"branches": 30, "range_cm-1": [0, 381], "kinetic_energy_percent": {"O": 44, "Zn": 20, "Sb": 18, "Ir": 18}}, {"branches": 24, "range_cm-1": [445, 779], "kinetic_energy_percent": {"O": 96}}], "zero_point_energy_meV_per_atom": 71.6, "vibrational_free_energy_meV_per_atom": {"50 K": 72, "100 K": 70, "200 K": 63, "298 K": 48, "600 K": -32, "1000 K": -193}, "vibrational_entropy_J_per_K_mol_atoms": {"50 K": 0.8, "100 K": 3.9, "200 K": 11.1, "298 K": 17.7, "600 K": 32.3, "1000 K": 44.4}, "isochoric_heat_capacity_J_per_K_mol_atoms": {"50 K": 2.2, "100 K": 7.0, "200 K": 14.2, "298 K": 18.4, "600 K": 22.9, "1000 K": 24.2}, "isochoric_specific_heat_at_298_K_J_per_g_K": 0.348, "mean_on_site_force_constant_N_per_m": {"Zn": 157, "Ir": 702, "Sb": 466, "O": 243}, "rms_displacement_along_one_axis_at_298_K_Å": {"Zn": 0.071, "Ir": 0.047, "Sb": 0.052, "O": 0.073}, "rms_displacement_along_one_axis_at_0_K_Å": {"Zn": 0.04, "Ir": 0.024, "Sb": 0.028, "O": 0.053}, "rms_displacement_by_axis_at_298_K_Å": {"Zn": {"c": 0.06, "perpendicular to c": 0.076}, "Ir": {"c": 0.044, "perpendicular to c": 0.049}, "Sb": {"c": 0.048, "perpendicular to c": 0.054}, "O": {"c": 0.063, "perpendicular to c": 0.077}}}, "ground_state": {"method": "r²SCAN", "program": "dft", "energy_above_hull_meV_per_atom": 34, "magnetic_order": "antiferromagnetic"}, "notes_on_the_results": {"notes": ["The optical frequencies at Γ are without the shift of the longitudinal modes, which takes none above the highest.", "The zone's boundary is listed only where a wave doubles the cell. The softest mode there has 38% of its kinetic energy on Ir, 29% on Sb, 17% on Zn and 16% on O, and moves the atoms mostly perpendicular to c.", "The forces are those of its calculated antiferromagnetic order at 0 K.", "The remaining notes are on the crystal's structure and ground state.", "Without a U, the gap in r²SCAN of a compound with moments on an open d shell can be several times too narrow.", "By the formula's charges, its Ir has four 5d electrons, and in an octahedron spin–orbit coupling usually leaves such an ion with no moment (J = 0). So the real crystal may well have no moments on Ir, and no order of them. In our tests K₂OsBr₆ and Ba₂YIrO₆ kept their moments even with the coupling, though both are really non-magnetic (Warzanowski et al., doi:10.1103/PhysRevB.108.125120, 2023; and Hammerath et al., arXiv:1707.06027, 2017)."]}, "run_times": {"this_property": ["r²SCAN single point, 74 runs (spin-polarised): from 49 s (36 atoms, 256 k-points) to 7.2 min (72 atoms, 128 k-points) on 16 vCPUs (AMD EPYC), summing to 3.8 h.", "PBEsol+U single point, 2 runs (36 atoms, 32 k-points, spin-polarised): 22 to 28 s each on 4 vCPUs (AMD EPYC).", "PBEsol+U single point, 2 runs (36 atoms, spin-polarised): 18 s (100 k-points) and 23 s (128 k-points) on 16 vCPUs (AMD EPYC).", "PBEsol+U search for the lowest filling of the orbitals (36 atoms, 9 k-points, spin-polarised, light settings): 18 s on 4 vCPUs (AMD EPYC).", "PBEsol+U relaxation (36 atoms, 75 k-points, spin-polarised, 6 steps): 30 s on 16 vCPUs (AMD EPYC).", "PBEsol+U single point with band energies, 2 runs (36 atoms, 100 k-points, spin-polarised): 23 s (bands at 13 k-points) and 42 s (bands at 36 k-points) on 16 vCPUs (AMD EPYC).", "PBEsol+U DFPT permittivity and Born charges with their ground state (36 atoms, 100 k-points, further k-points of its own for the field's response, spin-polarised): 2.1 min on 16 vCPUs (AMD EPYC).", "phonopy, phonon spectrum and thermal properties from given force constants (18 atoms): 3 s on 4 vCPUs (AMD EPYC).", "phonopy, phonon density of states from given force constants (18 atoms): 2 s on 4 vCPUs (AMD EPYC).", "phonopy, phonon dispersion from given force constants (18 atoms): 2 s on 4 vCPUs (AMD EPYC).", "Together these used 62 vCPU-hours."]}}